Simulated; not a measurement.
{"formula": "Rh3CuZn2", "space_group": "Cmmm", "property": "Bader charges", "method": {"name": "r²SCAN, with Bader's analysis of the density", "program": "our DFT code", "known_error": "In our tests on over 100 crystals, our DFT code's and VASP's mean charges of an element differed by 0.01 e in the median, and by about 0.3 e at most, in perchlorates, where our DFT code's match a calculation with all the electrons."}, "notes": ["A Bader charge is not an oxidation state: in a salt it's usually smaller, and in an alloy it also counts how the atoms share the space.", "Our own script averages the atoms' charges, and gives any maximum of the density on a bond between two like atoms of a non-metal or metalloid to those atoms.", "Electrons between the atoms, as in an electride, count as an atom's unless the density has a maximum there."], "caution": "The crystal's structure or ground state is in some doubt; see the notes after the results.", "values": {"mean_charges_e": {"Rh": -0.38, "Cu": 0.22, "Zn": 0.46}, "mean_basin_volumes_Å3": {"Rh": 15.8, "Cu": 10.5, "Zn": 10.4}}, "structure": {"cell": {"a": 4.209, "b": 12.631, "c": 5.925}, "sites": [["Rh", "4k", 0, 0, 0.2495], ["Rh", "8n", 0, 0.3325, 0.2472], ["Cu", "4i", 0, 0.1666, 0], ["Zn", "2b", 0.5, 0, 0], ["Zn", "2c", 0.5, 0, 0.5], ["Zn", "4j", 0, 0.1666, 0.5]], "relaxed_in": "r²SCAN", "starting_structure": "a calculated one from the Alexandria database"}, "ground_state": {"method": "r²SCAN", "program": "our DFT code", "energy_above_hull_meV_per_atom": 62, "magnetic_order": "ferromagnetic", "kind_of_order_is_decided_in_this_method": false}, "notes_on_the_results": {"notes": ["The remaining notes are on the crystal's structure and ground state.", "The magnetic order is undecided, since the lowest states are too close to rank with confidence. DFT often gives a metal weak moments that the real one lacks, so this one's may not be real."]}, "run_times": {"this_property": ["Our DFT code, r²SCAN single point with Bader charges (12 atoms, 540 k-points, spin-polarised): 95 s on 16 vCPUs (Intel Xeon)."]}}